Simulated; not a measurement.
{"material": "amorphous Hf₆₈Y₁₇Mg₁₅ oxide", "family": "amorphous high-κ oxides", "design": {"base": "Hf", "second": "Mg", "second_percent": 15, "third": "Y", "third_percent": 17, "fourth": null, "fourth_percent": 0, "nitrogen": 0}, "nominal_atomic_percent": {"Hf": 24.59, "Mg": 5.42, "O": 63.83, "Y": 6.15}, "method": "One cell of this glass, which learned potentials quenched from the melt and DFT then relaxed. One cell's values scatter about the glass's. Springs kept the hot anions from pairing. So fast a quench leaves more disorder than a real glass has, and the composition may really crystallise or unmix. VASP then calculated the cells in r²SCAN+rVV10 at one k-point, without spin. A cell counts as relaxed if no force is over 0.15 eV/Å. A learned potential proposes how the ions follow a strain or a field, and directions in which it slides are pinned. That can leave one cell's modulus a fifth too high. The moduli are Voigt's averages, an upper bound. Neighbours are counted within 1.32 times the cation's usual distance to its three nearest anions, and their means are over the cations. The mean bond length averages each kind of bond's median. The formation energy is from the elements' crystals and molecules, whose runs had their own cutoff and k-meshes, with no correction. The electrons' responses are plain r²SCAN's. The spectrum is of independent electrons on a finer mesh, with the empty bands raised by HSE06's shift. Tauc's line is fitted where α is 30,000 to 200,000 per cm, and no gap is given where it ends well below the cells' lowest transitions. The index is at 633 nm, from ε∞ in a finite field, with that spectrum's dispersion.", "check_against_measurements": {"summary": "Against measurements on dense films and bulk glasses of oxides and oxynitrides, this method's mean error, and its root-mean-square error in a change, were: density 1% low and 5% (45 cases); Young's modulus 18% low and 21% (29 cases); index 1% high and 3% (34 cases); dielectric constant κ 3% low and 37% (76 cases); Tauc gap 13% low and 23% (31 cases, and 1 with no value). Over amorphous materials of all sorts, they were 1% high and 2% for 50 bond lengths, and 1% high and 13% for 53 coordination numbers. No formation energy or thermal conductivity was compared.", "properties": {"density": {"bar": "met", "least_change_taken_as_resolved": "12%"}, "Young's modulus": {"bar": "missed, with an error in a change of 21% (23% among films), against a bar of 11% and 64% for predicting no change", "least_change_taken_as_resolved": "26%"}, "refractive index": {"bar": "missed, with an error in a change of 4.1% among films, against a bar of 3.5% and 19% for predicting no change", "least_change_taken_as_resolved": "7%"}, "dielectric constant κ": {"bar": "missed, with an error in a change of 37% (45% among films), against a bar of 15% and 90% for predicting no change", "least_change_taken_as_resolved": "57%"}, "Tauc gap": {"bar": "missed, with an error in a change of 23%, against a bar of 9% and 39% for predicting no change", "least_change_taken_as_resolved": "26%"}, "mean bond length": {"bar": "missed, with an error in a change of 2.7% among films, against a bar of 2% and 22% for predicting no change", "least_change_taken_as_resolved": "4%"}, "mean coordination number": {"bar": "missed, with an error in a change of 13% (15% among films), against a bar of 10% and 69% for predicting no change", "least_change_taken_as_resolved": "17%"}}}, "atoms_in_the_cell": {"Hf": 24, "Mg": 5, "O": 62, "Y": 6}, "density_g_per_cm3": 8.134, "youngs_modulus_gpa": 132.454, "mean_coordination": 6.229, "mean_bond_length_angstrom": 2.132, "formation_energy_ev_per_atom": -3.651, "static_dielectric_constant": 19.347, "refractive_index": 2.034, "tauc_gap_ev": 5.494, "bulk_modulus_gpa": 117.911, "shear_modulus_gpa": 50.448, "electronic_dielectric_constant": 4.019, "hse06_gap_between_levels_at_gamma_ev": 5.301, "failures": [], "structure_from_the_learned_potential": {"cubic_cell_side_angstrom": 10.686, "positions_angstrom": {"Hf": [[3.161, 7.327, 3.046], [1.43, 5.526, 5.617], [2.935, 10.089, 5.893], [2.461, 5.665, 10.326], [9.52, 8.353, 5.933], [5.816, 9.613, 1.401], [4.691, 4.279, 4.786], [6.725, 5.903, 6.745], [4.766, 8.157, 9.257], [3.373, 1.739, 1.678], [7.977, 8.557, 9.748], [0.026, 0.088, 7.884], [10.153, 2.52, 2.808], [0.753, 2.842, 10.476], [10.009, 5.807, 8.565], [6.484, 2.398, 0.364], [8.421, 2.908, 8.791], [3.226, 0.266, 9.107], [7.44, 4.24, 3.23], [9.909, 6.676, 3.04], [5.832, 0.749, 3.94], [1.681, 2.221, 5.732], [0.939, 8.565, 0.253], [2.006, 4.436, 2.69]], "Mg": [[1.444, 8.047, 7.956], [4.042, 7.359, 6.376], [8.95, 1.05, 5.363], [8.92, 5.358, 0.678], [9.221, 0.321, 0.242]], "O": [[9.782, 4.181, 9.863], [0.806, 3.643, 4.358], [6.565, 3.536, 9.288], [9.678, 2.15, 0.958], [10.109, 7.553, 7.619], [5.279, 6.373, 5.29], [2.324, 1.364, 10.534], [1.406, 2.441, 1.956], [2.319, 6.694, 6.871], [3.281, 8.444, 4.766], [7.706, 1.314, 9.817], [6.583, 9.274, 8.514], [3.286, 5.728, 1.594], [4.546, 2.783, 0.462], [10.208, 6.24, 5.184], [7.175, 0.396, 5.265], [5.552, 4.219, 6.664], [9.583, 9.701, 9.378], [3.513, 3.147, 3.182], [2.048, 0.661, 4.538], [4.521, 10.019, 10.366], [7.641, 5.185, 4.975], [4.158, 0.139, 2.475], [8.078, 2.2, 7.023], [0.96, 9.36, 6.377], [6.421, 9.532, 3.311], [9.563, 4.594, 2.547], [6.102, 7.796, 0.022], [2.147, 0.897, 7.322], [7.889, 6.432, 2.421], [4.408, 5.464, 9.829], [8.621, 2.794, 4.137], [0.864, 6.741, 9.545], [7.655, 7.657, 5.932], [2.968, 3.728, 6.119], [9.166, 10.185, 6.706], [5.624, 5.192, 3.112], [3.113, 5.51, 4.273], [10.022, 0.78, 3.682], [7.218, 4.102, 1.142], [1.432, 9.711, 9.135], [6.424, 1.019, 1.808], [5.365, 6.925, 7.809], [4.634, 0.433, 5.59], [1.205, 6.281, 3.312], [4.949, 7.764, 2.272], [2.199, 3.883, 9.334], [1.121, 4.64, 0.858], [10.549, 1.846, 6.332], [2.044, 8.549, 1.982], [8.353, 4.898, 7.614], [2.989, 7.731, 10.154], [10.333, 7.288, 1.199], [0.35, 4.651, 7.123], [7.737, 9.631, 0.71], [3.707, 9.21, 7.661], [10.379, 1.723, 9.078], [9.848, 8.528, 3.909], [6.004, 2.833, 4.026], [8.524, 6.606, 9.808], [4.691, 1.424, 8.385], [0.163, 10.153, 1.136]], "Y": [[5.539, 5.838, 1.004], [0.703, 9.96, 3.22], [9.332, 3.986, 5.845], [6.479, 0.467, 7.298], [4.412, 3.64, 8.479], [6.599, 7.431, 3.894]]}}, "structure_relaxed_by_dft": {"cubic_cell_side_angstrom": 10.658, "positions_angstrom": {"Hf": [[3.157, 7.291, 3.033], [1.435, 5.514, 5.606], [2.921, 10.048, 5.875], [2.449, 5.664, 10.311], [9.49, 8.333, 5.913], [5.773, 9.585, 1.399], [4.679, 4.261, 4.778], [6.723, 5.881, 6.716], [4.746, 8.08, 9.246], [3.383, 1.744, 1.668], [7.946, 8.531, 9.741], [0.019, 0.098, 7.856], [10.133, 2.498, 2.795], [0.767, 2.827, 10.446], [9.989, 5.796, 8.538], [6.459, 2.392, 0.333], [8.416, 2.922, 8.767], [3.23, 0.248, 9.074], [7.415, 4.199, 3.222], [9.866, 6.656, 3.034], [5.799, 0.736, 3.953], [1.692, 2.21, 5.723], [0.941, 8.552, 0.241], [1.991, 4.423, 2.686]], "Mg": [[1.418, 8.029, 7.919], [4.048, 7.353, 6.359], [8.926, 1.035, 5.338], [8.919, 5.334, 0.68], [9.192, 0.317, 0.244]], "O": [[9.777, 4.176, 9.834], [0.799, 3.628, 4.362], [6.552, 3.569, 9.265], [9.632, 2.151, 0.94], [10.068, 7.55, 7.615], [5.259, 6.338, 5.265], [2.342, 1.359, 10.502], [1.407, 2.428, 1.941], [2.328, 6.678, 6.869], [3.27, 8.408, 4.75], [7.659, 1.303, 9.738], [6.551, 9.236, 8.507], [3.287, 5.693, 1.588], [4.532, 2.853, 0.464], [10.189, 6.249, 5.181], [7.146, 0.393, 5.274], [5.561, 4.194, 6.642], [9.555, 9.678, 9.364], [3.494, 3.12, 3.201], [2.036, 0.655, 4.524], [4.508, 9.974, 10.343], [7.638, 5.18, 4.943], [4.118, 0.119, 2.47], [8.081, 2.226, 6.993], [0.939, 9.33, 6.343], [6.389, 9.513, 3.316], [9.555, 4.569, 2.561], [6.096, 7.77, 0.035], [2.147, 0.887, 7.304], [7.864, 6.405, 2.386], [4.397, 5.558, 9.763], [8.591, 2.758, 4.121], [0.863, 6.729, 9.52], [7.626, 7.639, 5.914], [2.972, 3.73, 6.114], [9.12, 10.161, 6.703], [5.606, 5.159, 3.097], [3.094, 5.488, 4.256], [9.989, 0.761, 3.663], [7.224, 4.073, 1.135], [1.424, 9.689, 9.097], [6.344, 1.043, 1.8], [5.376, 6.91, 7.764], [4.6, 0.444, 5.591], [1.196, 6.262, 3.294], [4.944, 7.732, 2.266], [2.203, 3.885, 9.313], [1.106, 4.623, 0.855], [10.532, 1.818, 6.306], [2.03, 8.507, 1.981], [8.345, 4.889, 7.588], [2.956, 7.737, 10.174], [10.301, 7.275, 1.193], [0.357, 4.634, 7.106], [7.698, 9.639, 0.716], [3.687, 9.168, 7.649], [10.352, 1.729, 9.049], [9.792, 8.509, 3.886], [5.992, 2.818, 4.041], [8.496, 6.576, 9.783], [4.694, 1.436, 8.396], [0.184, 10.159, 1.121]], "Y": [[5.551, 5.793, 0.993], [0.705, 9.918, 3.205], [9.321, 3.956, 5.818], [6.506, 0.48, 7.328], [4.404, 3.654, 8.453], [6.586, 7.406, 3.877]]}}, "run_times": ["melt and quench on the learned potential PET-MAD-S 1.6 (with VASP's single points, to correct its pressure), 6 runs (97 to 102 atoms): 7,217 to 9,539 s each on 4 vCPUs (AMD EPYC).", "r²SCAN+rVV10 relaxation in VASP, 6 runs (97 to 102 atoms): 275 to 775 s each on 16 vCPUs (AMD EPYC, Intel Xeon).", "r²SCAN response to a field in VASP, 4 runs (97 to 102 atoms): 1,020 to 1,693 s each on 16 vCPUs (AMD EPYC, Intel Xeon).", "r²SCAN+rVV10 force constants in VASP, 4 runs (97 to 102 atoms): 553 to 874 s each on 16 vCPUs (AMD EPYC, Intel Xeon).", "r²SCAN+rVV10 elastic constants in VASP, 6 runs (97 to 102 atoms): 700 to 1,607 s each on 16 vCPUs (AMD EPYC, Intel Xeon).", "HSE06 levels in VASP, 4 runs (97 to 102 atoms): 148 to 359 s each on 16 vCPUs (AMD EPYC, Intel Xeon).", "r²SCAN optical spectrum in VASP, 4 runs (97 to 102 atoms): 385 to 935 s each on 16 vCPUs (AMD EPYC, Intel Xeon)."]}